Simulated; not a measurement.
{"formula": "MgO", "space_group": "Fm-3m", "property": "a dopant's or impurity's charge states, levels and formation energy", "of": {"defect": "interstitial Cr"}, "series": ["Guests between the atoms in MgO (Fm-3m)", "Cr between the atoms in different crystals"], "results": {"r²SCAN": {"method": {"name": "r²SCAN supercell at one k-point, searched from several starting structures in PBEsol, corrected for its size, and set against HSE06's band edges, with the energies of the states that are stable or nearly so from a larger supercell of 160 atoms", "program": "VASP 6.6.1 for the supercells and the alignment of the band edges, and our DFT code for the host's permittivities, gap in HSE06 and competing phases, with our own scripts for the search, the relaxations and the size correction", "known_error": "As it's run here, against 10 measured levels of interstitials (all in Si or Ge), this method was 0.08 eV off on average, or 7% of the gap (18% at worst), where guessing mid-gap is 27% off. Any that it didn't find in the gap (2) count as at its edge. That passed our mark. The tests of the method as it's run here weren't blind: the calculation, and our rules for which values count, were refined after results on those cases had been seen, though nothing was fitted to them. Formation energies were checked only for 8 interstitial 3d metals in Si, and were 0.43 eV (16%) from measured ones on average, and mostly too low.", "formation_energies": "They are VASP's, all lowered by 0.08 eV, which is our DFT code's difference from it on single points at a charge of +2, each with its own elements. That is because VASP's PAW files here are lighter."}, "values": {"host_band_gap_in_HSE06_eV": 6.54, "stable_charges": [3, 2, 1, 0], "transition_levels": [{"charges": "+3/+2", "above_valence_band_eV": 3.07, "below_conduction_band_eV": 3.47}, {"charges": "+2/+1", "above_valence_band_eV": 3.75, "below_conduction_band_eV": 2.79}, {"charges": "+1/0", "above_valence_band_eV": 5.74, "below_conduction_band_eV": 0.79}], "formation_energy_with_fermi_level_at_valence_band_top_eV": {"+5": -0.2, "+4": -1.18, "+3": -1.19, "+2": 1.88, "+1": 5.62, "0": 11.37, "-1": 18.25}, "formation_energy_with_fermi_level_in_mid_gap_eV": 8.42, "growth_for_these_energies": {"favours_the_defect": "most", "chemical_potentials_from_elements_at_0_K_eV": {"Cr": 0.0}, "in_equilibrium_with": ["elemental Cr"]}, "unpaired_electrons": {"+3": 3, "+2": 4, "+1": 5, "0": 4}, "capture_of_a_carrier": {"charge_before": 3, "captures": "electron", "zero_phonon_line_eV": 3.47, "relaxation_energy_eV": 1.83, "mean_phonon_energy_meV": 70, "huang_rhys_factor": 26.3, "classical_barrier_to_nonradiative_capture_eV": 0.36, "emission_peak_if_radiative_eV": 1.64, "emission_width_at_300_K_eV": 0.9}}, "bader_charges": {"method": "Bader's partition of r²SCAN's density in our DFT code, on VASP's structures and spins, in units of e. They are usually much smaller than formal charges.", "by_the_cell's_charge": {"+3": {"guest": 1.72, "nearest_neighbours": [{"element": "Mg", "count": 1, "mean_charge": 1.66, "in_the_perfect_crystal": 1.74}, {"element": "O", "count": 6, "mean_charge": -1.6, "in_the_perfect_crystal": -1.74}]}, "+2": {"guest": 1.24, "nearest_neighbours": [{"element": "Mg", "count": 1, "mean_charge": 1.66, "in_the_perfect_crystal": 1.74}, {"element": "O", "count": 3, "mean_charge": -1.61, "in_the_perfect_crystal": -1.74}]}, "+1": {"guest": 0.62, "nearest_neighbours": [{"element": "Mg", "count": 2, "mean_charge": 1.67, "in_the_perfect_crystal": 1.74}, {"element": "O", "count": 4, "mean_charge": -1.65, "in_the_perfect_crystal": -1.74}]}, "0": {"guest": 0.11, "nearest_neighbours": [{"element": "Mg", "count": 2, "mean_charge": 1.64, "in_the_perfect_crystal": 1.74}, {"element": "O", "count": 2, "mean_charge": -1.65, "in_the_perfect_crystal": -1.74}]}}}, "second_code": {"method": "Our DFT code repeated the stable states in r²SCAN as single points on VASP's structures and spins, with its own PAW files and its own energies of the elements. It then searched each for a lower electronic state, with the spin free and the atoms held. The structures, the band edges, any change in a larger supercell and any hydrogen-like estimate are taken from the first calculation, so those aren't checked.", "levels_above_valence_band": {"(+3/+2)": {"VASP_eV": 3.07, "dft_eV": 3.15, "difference_as_percent_of_the_gap": 1.2}, "(+2/+1)": {"VASP_eV": 3.75, "dft_eV": 3.81, "difference_as_percent_of_the_gap": 1.0}, "(+1/0)": {"VASP_eV": 5.74, "dft_eV": 5.77, "difference_as_percent_of_the_gap": 0.4}}, "formation_energy_from_the_elements_in_mid_gap": {"VASP_eV": 8.49, "dft_eV": 8.42, "difference_as_percent": -0.9}, "search_by_charge": {"+3": "It found no state more than 0.05 eV lower.", "+2": "It found no state more than 0.05 eV lower.", "+1": "It found no state more than 0.05 eV lower.", "0": "It found no state more than 0.05 eV lower."}}}, "HSE06": {"method": {"name": "HSE06 supercell at one k-point, with the atoms relaxed from where r²SCAN left them after a search in PBEsol, and corrected for its size, with r²SCAN's changes of energy in a larger supercell of 160 atoms", "program": "Our DFT code, after the semilocal runs in VASP 6.6.1, with our own scripts for the search, the relaxations and the size correction", "known_error": "As it's run here, against 9 measured levels of interstitials (all in Si or Ge), this method was 0.13 eV off on average, or 12% of the gap (28% at worst), where guessing mid-gap is 26% off. Any that it didn't find in the gap (2) count as at its edge. That missed our pass mark, since it lacked over a fifth of the levels. It gave no value for 1 more. The tests of the method as it's run here weren't blind: the calculation, and our rules for which values count, were refined after results on those cases had been seen, though nothing was fitted to them."}, "values": {"host_band_gap_eV": 6.54, "stable_charges": [3, 2, 1, 0], "transition_levels": [{"charges": "+3/+2", "above_valence_band_eV": 2.8, "below_conduction_band_eV": 3.74}, {"charges": "+2/+1", "above_valence_band_eV": 3.83, "below_conduction_band_eV": 2.71}, {"charges": "+1/0", "above_valence_band_eV": 5.73, "below_conduction_band_eV": 0.81}], "capture_of_a_carrier": {"charge_before": 3, "captures": "electron", "zero_phonon_line_eV": 3.74, "relaxation_energy_eV": 1.86, "mean_phonon_energy_meV": 74, "huang_rhys_factor": 25.1, "classical_barrier_to_nonradiative_capture_eV": 0.47, "emission_peak_if_radiative_eV": 1.88, "emission_width_at_300_K_eV": 0.93}}}, "DD-RSH-CAM": {"method": {"name": "DD-RSH-CAM supercell at one k-point, with the atoms relaxed from where r²SCAN left them after a search in PBEsol, and corrected for its size, with r²SCAN's changes of energy in a larger supercell of 160 atoms", "program": "Our DFT code, after the semilocal runs in VASP 6.6.1, with our own scripts for the search, the relaxations and the size correction", "known_error": "As it's run here, against 9 measured levels of interstitials (all in Si or Ge), this method was 0.23 eV off on average, or 20% of the gap (54% at worst), and mostly too high, where guessing mid-gap is 26% off. Any that it didn't find in the gap (2) count as at its edge. That missed our pass mark, since it lacked over a fifth of the levels. It gave no value for 1 more. The tests of the method as it's run here weren't blind: the calculation, and our rules for which values count, were refined after results on those cases had been seen, though nothing was fitted to them."}, "values": {"host_band_gap_eV": 8.53, "stable_charges": [4, 3, 2, 1, 0], "transition_levels": [{"charges": "+4/+3", "above_valence_band_eV": 0.07, "below_conduction_band_eV": 8.46}, {"charges": "+3/+2", "above_valence_band_eV": 3.95, "below_conduction_band_eV": 4.57}, {"charges": "+2/+1", "above_valence_band_eV": 5.63, "below_conduction_band_eV": 2.89}, {"charges": "+1/0", "above_valence_band_eV": 7.38, "below_conduction_band_eV": 1.15}], "capture_of_a_carrier": {"charge_before": 3, "captures": "electron", "zero_phonon_line_eV": 4.57, "relaxation_energy_eV": 2.01, "mean_phonon_energy_meV": 77, "huang_rhys_factor": 26.1, "classical_barrier_to_nonradiative_capture_eV": 0.82, "emission_peak_if_radiative_eV": 2.56, "emission_width_at_300_K_eV": 0.98}}}}, "agreement": "The functionals r²SCAN, HSE06 and DD-RSH-CAM agree that this defect can turn positive (a donor level), but not on its charges: in r²SCAN and HSE06 it is stable at a charge of +3, +2, +1 and 0; in DD-RSH-CAM at +4, +3, +2, +1 and 0. A level counts here however deep it is, and needn't dope the crystal. Of the levels that can be compared, (+2/+1) differs most: r²SCAN, HSE06 and DD-RSH-CAM put it 57%, 59% and 66% of the way up their gaps, and differ by 9% of the gap. These results aren't independent: the hybrids start from r²SCAN's structures and spins, or from each other's, and try no other charge, and r²SCAN takes HSE06's band edges.", "formation_energy_from_the_elements_in_mid_gap": {"about": "The guest comes from its element at 0 K, and any atom that it replaces returns to its own, so no compound limits their chemical potentials. The Fermi level is in the middle of HSE06's gap, and each method has its own lowest charge there. The elements have r²SCAN's structures and magnetic orders in each method, but for weak moments and moves worth under 0.05 eV, and any change that r²SCAN found in a larger supercell is added in each. Unless it's noted otherwise, the r²SCAN and rev-vdW-DF2 values are VASP's, shifted by our DFT code's difference from it on single points in r²SCAN. The HSE06 value comes from the same code and supercells as its levels, with no dispersion forces. The rev-vdW-DF2 value comes from single points in VASP on r²SCAN's structures and spins, at each charge within 0.5 eV of the lowest in r²SCAN. HSE06's and rev-vdW-DF2's formation energies haven't been checked against measurements. HSE06's value rests on elemental Cr, and a hybrid is poorly suited to a magnetic metal.", "r²SCAN": {"program": "VASP, shifted towards our DFT code", "charge": 2, "energy_eV": 8.42}, "HSE06": {"program": "our DFT code", "charge": 2, "energy_eV": 7.94, "by_charge_with_fermi_level_at_valence_band_top_eV": {"+3": -1.4, "+2": 1.4, "+1": 5.23, "0": 10.96}}, "rev-vdW-DF2": {"program": "VASP, shifted towards our DFT code", "charge": 2, "energy_eV": 9.11}, "agreement": {"on_the_sign": "they agree", "spread_eV": 1.17, "spread_as_percent_of_the_mean_size": 14}}, "explaining_quantities": {"about": "These are for the first supercell, and the charges that came out stable, except those whose energy is only an estimate. Each functional relaxes from the last one's structure, and stops once it's predicted to gain under 8 meV more (16 in r²SCAN, after its first step), so distances may be a few hundredths of an Å off its own minimum, or still the last one's. One k-point can split bonds that should be equal, by as much as 6% for a soft centre in a narrow gap, and so a splitting of that size doesn't show a real distortion. A guest's move off its site may be false too. Orbitals are Kohn–Sham ones at the supercell's one k-point, which misses the band edges, and count from that functional's own valence-band top with no correction for the cell's charge, so they aren't transition levels. The nearest atoms needn't all be bonded.", "host_band_edges_on_r²SCAN's_structure_with_the_mean_potentials_aligned": {"r²SCAN": {"valence_band_top_eV": 0.0, "conduction_band_bottom_eV": 5.66}, "HSE06": {"valence_band_top_eV": -0.84, "conduction_band_bottom_eV": 5.7}}, "host_static_permittivity_in_r²SCAN_principal_values": [9.8, 9.8, 9.8], "r²SCAN": {"moments_and_shares": "within VASP's atomic spheres", "by_charge": {"+3": {"nearest_atoms_Å": {"O": [1.9, 1.9, 1.91, 2.22, 2.22, 2.23], "Mg": [2.25]}, "largest_move_of_a_host_atom_Å": 1.93, "the_cell's_moment_μB": 3, "moment_on_the_guest_μB": 2.58, "highest_filled_orbital": {"eV": 0.46, "percent_on_the_guest": 71}, "lowest_empty_orbital": {"eV": 3.71, "percent_on_the_guest": 77}}, "+2": {"nearest_atoms_Å": {"O": [1.91, 1.92, 1.95, 2.37], "Mg": [2.23]}, "largest_move_of_a_host_atom_Å": 1.57, "the_cell's_moment_μB": 4, "moment_on_the_guest_μB": 3.2, "highest_filled_orbital": {"eV": 2.7, "percent_on_the_guest": 77}, "lowest_empty_orbital": {"eV": 4.01, "percent_on_the_guest": 80}}, "+1": {"nearest_atoms_Å": {"O": [1.91, 1.91, 2.14, 2.14], "Mg": [2.2, 2.21, 2.38]}, "largest_move_of_a_host_atom_Å": 0.61, "the_cell's_moment_μB": 5, "moment_on_the_guest_μB": 3.56, "highest_filled_orbital": {"eV": 3.01, "percent_on_the_guest": 64}, "lowest_empty_orbital": {"eV": 5.49, "percent_on_the_guest": 47}}, "0": {"nearest_atoms_Å": {"O": [1.88, 1.88], "Mg": [2.18, 2.2]}, "largest_move_of_a_host_atom_Å": 0.7, "the_cell's_moment_μB": 4, "moment_on_the_guest_μB": 3.0, "highest_filled_orbital": {"eV": 4.69, "percent_on_the_guest": 57}, "lowest_empty_orbital": {"eV": 6.28, "percent_on_the_guest": 41}}}}, "HSE06": {"moments_and_shares": "Hirshfeld's and Voronoi's, in our DFT code", "by_charge": {"+3": {"nearest_atoms_Å": {"O": [1.9, 1.9, 1.9, 2.21, 2.21, 2.22], "Mg": [2.26]}, "largest_move_of_a_host_atom_Å": 1.95, "the_cell's_moment_μB": 3, "moment_on_the_guest_μB": 2.67, "highest_filled_orbital": {"eV": -0.03, "percent_on_the_guest": 42}, "lowest_empty_orbital": {"eV": 5.24, "percent_on_the_guest": 69}}, "+2": {"nearest_atoms_Å": {"O": [1.91, 1.92, 1.95, 2.32], "Mg": [2.25]}, "largest_move_of_a_host_atom_Å": 1.61, "the_cell's_moment_μB": 4, "moment_on_the_guest_μB": 3.4, "highest_filled_orbital": {"eV": 2.33, "percent_on_the_guest": 66}, "lowest_empty_orbital": {"eV": 5.85, "percent_on_the_guest": 71}}, "+1": {"nearest_atoms_Å": {"O": [1.9, 1.9, 2.13, 2.14], "Mg": [2.22, 2.23, 2.38]}, "largest_move_of_a_host_atom_Å": 0.63, "the_cell's_moment_μB": 5, "moment_on_the_guest_μB": 3.88, "highest_filled_orbital": {"eV": 3.3, "percent_on_the_guest": 54}, "lowest_empty_orbital": {"eV": 6.62, "percent_on_the_guest": 18}}, "0": {"nearest_atoms_Å": {"O": [1.87, 1.87], "Mg": [2.19, 2.2]}, "largest_move_of_a_host_atom_Å": 0.72, "the_cell's_moment_μB": 4, "moment_on_the_guest_μB": 3.32, "highest_filled_orbital": {"eV": 5.11, "percent_on_the_guest": 41}, "lowest_empty_orbital": {"eV": 7.37, "percent_on_the_guest": 4}}}}, "DD-RSH-CAM": {"moments_and_shares": "Hirshfeld's and Voronoi's, in our DFT code", "by_charge": {"+4": {"nearest_atoms_Å": {"O": [1.78, 1.8, 1.81, 2.08, 2.12, 2.13]}, "largest_move_of_a_host_atom_Å": 2.01, "the_cell's_moment_μB": 2, "moment_on_the_guest_μB": 1.89, "highest_filled_orbital": {"eV": -0.39, "percent_on_the_guest": 0}, "lowest_empty_orbital": {"eV": 4.69, "percent_on_the_guest": 74}}, "+3": {"nearest_atoms_Å": {"O": [1.91, 1.91, 1.91, 2.17, 2.17, 2.17], "Mg": [2.28]}, "largest_move_of_a_host_atom_Å": 1.99, "the_cell's_moment_μB": 3, "moment_on_the_guest_μB": 2.74, "highest_filled_orbital": {"eV": -0.32, "percent_on_the_guest": 1}, "lowest_empty_orbital": {"eV": 8.32, "percent_on_the_guest": 68}}, "+2": {"nearest_atoms_Å": {"O": [1.96, 1.96, 1.97, 2.21], "Mg": [2.24]}, "largest_move_of_a_host_atom_Å": 1.75, "the_cell's_moment_μB": 4, "moment_on_the_guest_μB": 3.51, "highest_filled_orbital": {"eV": 1.88, "percent_on_the_guest": 60}, "lowest_empty_orbital": {"eV": 8.93, "percent_on_the_guest": 7}}, "+1": {"nearest_atoms_Å": {"O": [1.91, 1.91, 2.15, 2.15], "Mg": [2.23, 2.23]}, "largest_move_of_a_host_atom_Å": 0.64, "the_cell's_moment_μB": 5, "moment_on_the_guest_μB": 4.01, "highest_filled_orbital": {"eV": 3.65, "percent_on_the_guest": 54}, "lowest_empty_orbital": {"eV": 8.79, "percent_on_the_guest": 10}}, "0": {"nearest_atoms_Å": {"O": [1.88, 1.88, 2.29, 2.3], "Mg": [2.24, 2.24]}, "largest_move_of_a_host_atom_Å": 0.73, "the_cell's_moment_μB": 4, "moment_on_the_guest_μB": 3.59, "highest_filled_orbital": {"eV": 5.94, "percent_on_the_guest": 27}, "lowest_empty_orbital": {"eV": 9.41, "percent_on_the_guest": 4}}}}}, "structure": {"host": {"relaxed_in": "r²SCAN", "relaxed_by": "our DFT code", "cell": {"a": 4.204}, "sites": [["Mg", "4a", 0, 0, 0], ["O", "4b", 0.5, 0.5, 0.5]], "starting_structure": "a measured one from the Crystallography Open Database"}, "defect_in_r²SCAN": {"supercell_vectors_Å": [[-6.306, 4.204, 6.306], [-6.306, -6.306, 4.204], [6.306, 4.204, 6.306]], "the_16_nearest_atoms_from_the_guest_by_charge_Å": {"+3": [["O", -1.89, -0.15, -0.15], ["O", 0.15, -0.15, 1.89], ["O", 0.15, 1.89, -0.16], ["O", 0.16, -2.21, -0.16], ["O", 0.16, -0.17, -2.21], ["O", 2.22, -0.16, -0.16], ["Mg", 1.3, -1.3, -1.29], ["Mg", -1.99, 1.98, -0.17], ["Mg", 0.18, 1.98, 1.99], ["Mg", -1.99, -0.17, 2.0], ["Mg", 0.18, -2.29, 1.96], ["Mg", -1.96, -2.3, -0.17], ["Mg", 2.31, -0.17, 1.96], ["Mg", 0.18, 1.96, -2.31], ["Mg", -1.96, -0.18, -2.31], ["Mg", 2.31, 1.97, -0.19]], "+2": [["O", 0.53, 0.23, -1.82], ["O", -1.83, 0.23, 0.5], ["O", 0.41, -1.87, 0.39], ["Mg", 1.39, 1.1, 1.35], ["O", 0.37, 2.31, 0.37], ["Mg", -1.8, 0.25, -1.81], ["Mg", -1.76, -1.93, 0.45], ["Mg", 0.48, -1.92, -1.76], ["O", 0.42, 0.26, 2.67], ["O", 2.72, 0.25, 0.42], ["Mg", -1.71, 2.36, 0.44], ["Mg", 0.47, 2.35, -1.72], ["O", -1.66, -1.83, -1.68], ["Mg", -1.69, 0.25, 2.58], ["Mg", 2.6, 0.24, -1.69], ["Mg", 0.45, -1.84, 2.55]], "+1": [["O", -1.29, 1.29, 0.57], ["O", 1.31, -1.27, 0.57], ["O", -1.08, -1.07, -1.5], ["O", 1.1, 1.07, -1.5], ["Mg", 1.45, 1.42, 0.85], ["Mg", -1.44, -1.43, 0.86], ["Mg", -1.22, 1.22, -1.64], ["Mg", 1.24, -1.21, -1.64], ["Mg", -1.05, 1.07, 2.65], ["Mg", 1.07, -1.05, 2.65], ["O", -1.08, -1.08, 2.74], ["O", 1.1, 1.09, 2.74], ["Mg", 1.1, -3.22, 0.6], ["Mg", -1.07, 3.23, 0.58], ["Mg", -3.24, 1.08, 0.59], ["Mg", 3.25, -1.08, 0.6]], "0": [["O", 1.29, 0.3, -1.33], ["O", -1.35, 0.31, 1.27], ["Mg", 1.47, 0.66, 1.47], ["Mg", -1.5, 0.6, -1.48], ["O", 1.03, -1.85, 1.03], ["O", -1.09, -1.84, -1.08], ["Mg", 1.11, -1.85, -1.16], ["Mg", -1.17, -1.85, 1.11], ["Mg", 1.03, 2.38, -1.07], ["Mg", -1.08, 2.39, 1.02], ["O", 1.12, 2.56, 1.12], ["O", -1.17, 2.54, -1.16], ["Mg", -1.1, 0.35, 3.19], ["Mg", 3.2, 0.33, -1.09], ["Mg", 1.04, 0.33, -3.25], ["Mg", -3.26, 0.34, 1.05]]}}}, "notes": {"on all the methods": ["Charges from +6 to −2 were calculated, in a supercell of 78 atoms whose images lie 9.9 Å apart. There, at one mean-value k-point, away from Γ, VASP relaxed 92 defect structures with PBEsol, and then, with r²SCAN, the best at each charge that the defect held. A relaxation stops, often at its first step in the second functional, once it is predicted to gain under 4 meV more in the first or 8 meV in the second (16 after its first step), and that gain is counted. One that runs out of steps may have up to 50 meV left. The size correction (after Kumagai and Oba) uses a static permittivity of 9.8. Of the structures in PBEsol, 28 began from random places, at charges of +3, +2, +1, 0 and −1. Where PBEsol left other forms near the best there, the lowest few were relaxed in r²SCAN too. Last, 17 in PBEsol began from the best structure of a nearby charge, which led to a lower state at a charge of +6, +5 and +4. That stage, with its finds carried to nearby charges, lowered the first supercell's own state by 0.50 eV at +6, 0.55 eV at +5 and 0.59 eV at +4.", "Only its likeliest places and some random ones were calculated, so a lower one may have been missed.", "A guest that takes a host atom's site, and leaves that atom between the others, can count as this defect too, but the search often misses such forms. The values aren't compared with those of the two as separate defects, which may cost less.", "Only the nearest neighbours are listed, so longer bonds may be left out.", "Every value leaves out spin–orbit coupling, which in r²SCAN hardly changes the host's gap.", "The host was relaxed with its symmetry kept. On a coarser k-mesh that both codes took, VASP's gap with the supercell's PAW files differs from our DFT code's in HSE06 by −0.033 eV (−0.5%), and in DD-RSH-CAM by −0.105 eV (−1.2%). The conduction-band bottom is set by our DFT code's gap, so depths below it from VASP's cells would change by as much against VASP's own.", "DD-RSH-CAM's share of exact exchange comes from the electronic permittivity in r²SCAN, and wasn't made self-consistent. Fitted to the screening in the random-phase approximation on r²SCAN's bands, its inverse range is 1.47 Å⁻¹.", "The search can still miss a lower structure. In 91 settled defects of a random sample, twelve further random starting structures at each charge that they held lowered the least energy at some Fermi level by over 0.1 eV in 11, in r²SCAN's first supercell. The median of those falls was 0.4 eV (17% of the gap), and the largest 1.9 eV. Counting unstable charges too, 27 of 424 states fell by over 0.1 eV. This record's values include no such further random structures.", "To scale any error here, 0.1 eV is 1.5% of this crystal's gap in HSE06. The tests and other runs of ours that the methods' notes cite mostly used earlier builds of the programs."], "on r²SCAN": ["Aligned by the mean electrostatic potential, HSE06's valence-band top lies 0.84 eV below r²SCAN's, and its conduction-band bottom 0.04 eV above r²SCAN's, whose gap is 5.66 eV with the supercell's settings. Unless it is said below, a deep level stays put while those edges move, so its depth changes by that edge's shift.", "With r²SCAN, VASP also relaxed the states that are stable or nearly so in a larger supercell, of 160 atoms whose images lie 12.6 Å apart, and corrected them likewise. That changed their energies by −0.12 eV at +4, −0.01 eV at +3, −0.03 eV at +2, −0.15 eV at +1 and −0.11 eV at 0. The results include those changes, while the structures and the relaxation that follows a capture are the first cell's. Any other charge takes the change of the nearest one that was repeated. Counting from the valence-band top, the first cell alone gave (+3/+2) at 3.10 eV; (+2/+1) at 3.86 eV; (+1/0) at 5.71 eV. A still larger cell might move (+2/+1) by up to as much again, either way.", "No negative state was found to be stable in the gap (though the crossing (0/−1) lies only 0.35 eV inside the conduction band).", "At a charge of +3, with three unpaired electrons and 95% of the atoms' spin on one Cr, it has 6 O at 1.90 to 2.23 Å and 1 Mg at 2.25 Å, and one Mg atom has moved 1.9 Å away from it. At a charge of +2, with four unpaired electrons and 93% of the atoms' spin on one Cr, it has 3 O at 1.91 to 1.95 Å and 1 Mg at 2.23 Å, and one Mg atom has moved 1.6 Å away from it. At a charge of +1, with five unpaired electrons and 87% of the atoms' spin on one Cr, it has 4 O at 1.91 to 2.14 Å and 2 Mg at 2.21 Å. At a charge of 0, with four unpaired electrons and 90% of the atoms' spin on one Cr, it has 2 O at 1.88 Å and 2 Mg at 2.19 Å, and 2 Mg atoms have moved 0.6 to 0.7 Å away from it.", "At a charge of +3 the defect can capture an electron from the conduction-band bottom, which frees 3.47 eV. The atoms then move, by 4.1 amu^½ Å in mass-weighted distance, and give 1.83 eV to phonons, so the emission peaks at 1.64 eV. Of that relaxation, 0.52 eV is the correction for the cell's size, mostly for the ions' polarisation beyond it. The motion and its forces are only those within the cell. By the forces that set off that motion, the phonons' mean energy is 70 meV, and so the Huang–Rhys factor is 26. That makes the band 0.84 eV wide at half its height in the cold, and 0.90 eV at 300 K. The two states' parabolas cross 0.36 eV up, which is the classical barrier to capture without light. Any error in HSE06's gap passes into these energies. Stiff modes rule the phonons' mean energy, so the Huang–Rhys factor is a lower bound. This isn't the light of a transition within Cr's own d or f shells, which wasn't calculated. In our tests of an earlier version of this method in GaN, emission peaks were 0.15 to 0.9 eV too low, or 4 to 26% of its gap.", "At a charge of +4 and +2 at least one starting structure didn't settle, or moved atoms too far out for this cell, and is left out. Where Cr has a partly filled d or f shell, its levels are less sure, since r²SCAN misplaces such a shell.", "With the Fermi level at the valence-band top, the formation energy is 1.41 eV at a charge of +6. By these runs that charge is never stable, and in a larger cell the defect may not keep it.", "No formation energy is given at a charge of −2, where the spin that lay lowest in PBEsol had some of its charge in a band, so that the one that was kept may be an excited state.", "With the Fermi level less than 0.40 eV above the valence-band top its energy is below zero, so it would form until it had pushed the Fermi level back.", "The size correction reaches 6.8 eV in the first supercell, so the energy at a charge of +5, +4 and +3 is less sure. HSE06 often makes so wide a gap too narrow, by a few tenths of an eV or, in the widest, by over 2 eV, so levels may lie further from one edge or both than is given, and one just inside the true gap may be missed. The edges' error also passes into the formation energies of charged states, and of those with a shallow or localised carrier.", "The chemical potentials rest on energies at 0 K in r²SCAN, by our DFT code, of the elements, the host and any competing phases, each relaxed within its symmetry and searched for lower magnetic states in small cells. Those phases were picked from lists of known and predicted crystals by earlier calculations and learned potentials' estimates, so one may have been missed. Unmeasured cells that seem to be only the host with a little of the guest weren't counted.", "At a charge of +3 it has in effect taken one Mg's site in the first supercell, so the atom without a site is the host's."], "on HSE06": ["Our DFT code then relaxed the perfect cell and ten of the defect's structures in HSE06, on the same lattice. The perfect cell's atoms hardly moved. The valence-band top is the perfect cell's highest level, moved by HSE06's step from its k-point to the true top, and the gap of 6.5 eV is HSE06's by our DFT code.", "At each structure's end our DFT code searched for a lower electronic state, with the net spin free. The atoms were held in that search, so it can miss a state that is lower only once they have moved. For the states that count it found none more than 0.03 eV lower.", "With r²SCAN, VASP also relaxed the states that are stable or nearly so in a larger supercell, of 160 atoms whose images lie 12.6 Å apart, and corrected them likewise. That changed their energies by −0.12 eV at +4, −0.01 eV at +3, −0.03 eV at +2, −0.15 eV at +1 and −0.11 eV at 0. HSE06 wasn't run in that cell, and its energies at those charges are given the same changes. A still larger cell might move a level by up to as much again, either way. Any other charge takes the change of the nearest one that was repeated.", "As the Fermi level rises through the gap, the defect's charge goes from +3 to +2, then +1, then 0. (+3/+2) lies 2.80 eV above the valence-band top and 3.74 eV below the conduction-band bottom. (+2/+1) lies 3.83 eV above the valence-band top and 2.71 eV below the conduction-band bottom. (+1/0) lies 5.73 eV above the valence-band top and 0.81 eV below the conduction-band bottom. No negative state was found to be stable in the gap (though the crossing (0/−1) lies only 0.37 eV inside the conduction band).", "Counting from the valence-band top, the study from r²SCAN's energies, in the same gap, has (+3/+2) at 3.07 eV; (+2/+1) at 3.74 eV; (+1/0) at 5.74 eV.", "At a charge of +3, with three unpaired electrons and 89% of the atoms' spin on one Cr, it has 6 O at 1.90 to 2.22 Å and 1 Mg at 2.26 Å, and one Mg atom has moved 2.0 Å away from it. At a charge of +2, with four unpaired electrons and 85% of the atoms' spin on one Cr, it has 4 O at 1.91 to 2.32 Å and 1 Mg at 2.25 Å, and one Mg atom has moved 1.6 Å away from it. At a charge of +1, with five unpaired electrons and 78% of the atoms' spin on one Cr, it has 4 O at 1.90 to 2.14 Å and 2 Mg at 2.22 Å. At a charge of 0, with four unpaired electrons and 82% of the atoms' spin on one Cr, it has 2 O at 1.87 Å and 2 Mg at 2.20 Å, and 2 Mg atoms have moved 0.7 Å away from it.", "In HSE06 some of the charge is in a band at a charge of −2, so that state is left out.", "The defect's own relaxation in HSE06 gained 0.11 eV at +6, 0.09 eV at +5, 0.04 eV at +4, 0.01 eV at +3, 0.02 eV at +2, 0.02 eV at +1, 0.00 eV at 0 and 0.01 eV at −1.", "At a charge of +3 the defect can capture an electron from the conduction-band bottom, which frees 3.74 eV. The atoms then move, by 4.0 amu^½ Å in mass-weighted distance, and give 1.86 eV to phonons, so the emission peaks at 1.88 eV. Of that relaxation, 0.52 eV is the correction for the cell's size, mostly for the ions' polarisation beyond it. The motion and its forces are only those within the cell. By the forces that set off that motion, the phonons' mean energy is 74 meV, and so the Huang–Rhys factor is 25. That makes the band 0.88 eV wide at half its height in the cold, and 0.93 eV at 300 K. The two states' parabolas cross 0.47 eV up, which is the classical barrier to capture without light. Any error in HSE06's gap passes into these energies. Stiff modes rule the phonons' mean energy, so the Huang–Rhys factor is a lower bound. This isn't the light of a transition within Cr's own d or f shells, which wasn't calculated. This hybrid's light, as it's calculated here, wasn't checked against measurement.", "At a charge of +4 and +2 at least one starting structure didn't settle, or moved atoms too far out for this cell, and is left out. Where Cr has a partly filled d or f shell, its levels are less sure, since its starting structures and spins come from semilocal functionals, and a hybrid too can misplace such a shell.", "HSE06 often makes so wide a gap too narrow, by a few tenths of an eV or, in the widest, by over 2 eV, so levels may lie further from one edge or both than is given, and one just inside the true gap may be missed.", "At a charge of +3 it has in effect taken one Mg's site in the first supercell, so the atom without a site is the host's."], "on DD-RSH-CAM": ["Our DFT code then relaxed the perfect cell and ten of the defect's structures in DD-RSH-CAM, on the same lattice. The perfect cell's atoms hardly moved. The valence-band top is the perfect cell's highest level, moved by DD-RSH-CAM's step from its k-point to the true top, and the gap of 8.5 eV is DD-RSH-CAM's by our DFT code. DD-RSH-CAM's share of exact exchange falls from 100% at short range to 33% at long range, which is the inverse of the crystal's electronic permittivity, and is half way between at 0.3 Å.", "At each structure's end our DFT code searched for a lower electronic state, with the net spin free. The atoms were held in that search, so it can miss a state that is lower only once they have moved. At a charge of +6 the state that counts is that search's, with opposed moments and no net spin, and lies 1.73 eV below the state with no net spin from which the search began, which is part of its gain on relaxing. At a charge of −2 the state that counts is that search's, with four unpaired electrons, and lies 2.27 eV below the state with no net spin from which the search began, which is part of its gain on relaxing.", "With r²SCAN, VASP also relaxed the states that are stable or nearly so in a larger supercell, of 160 atoms whose images lie 12.6 Å apart, and corrected them likewise. That changed their energies by −0.12 eV at +4, −0.01 eV at +3, −0.03 eV at +2, −0.15 eV at +1 and −0.11 eV at 0. DD-RSH-CAM wasn't run in that cell, and its energies at those charges are given the same changes. A still larger cell might move a level by up to as much again, either way. Any other charge takes the change of the nearest one that was repeated.", "As the Fermi level rises through the gap, the defect's charge goes from +4 to +3, then +2, then +1, then 0. (+4/+3) lies 0.07 eV above the valence-band top and 8.46 eV below the conduction-band bottom. (+3/+2) lies 3.95 eV above the valence-band top and 4.57 eV below the conduction-band bottom. (+2/+1) lies 5.63 eV above the valence-band top and 2.89 eV below the conduction-band bottom. (+1/0) lies 7.38 eV above the valence-band top and 1.15 eV below the conduction-band bottom. No negative state was found to be stable in the gap (though the crossing (0/−1) lies only 0.13 eV inside the conduction band).", "Counting from the valence-band top, the study from r²SCAN's energies, in HSE06's gap of 6.5 eV, has (+3/+2) at 3.07 eV; (+2/+1) at 3.74 eV; (+1/0) at 5.74 eV. That puts (+3/+2) 3.47 eV, (+2/+1) 2.79 eV and (+1/0) 0.79 eV below HSE06's conduction-band bottom.", "At a charge of +4, with two unpaired electrons and 94% of the atoms' spin on one Cr, it has 6 O at 1.78 to 2.13 Å, and one Mg atom has moved 2.0 Å away from it. At a charge of +3, with three unpaired electrons and 91% of the atoms' spin on one Cr, it has 6 O at 1.91 to 2.17 Å and 1 Mg at 2.28 Å, and one Mg atom has moved 2.0 Å away from it. At a charge of +2, with four unpaired electrons and 88% of the atoms' spin on one Cr, it has 4 O at 1.96 to 2.21 Å and 1 Mg at 2.24 Å, and one Mg atom has moved 1.7 Å away from it. At a charge of +1, with five unpaired electrons and 80% of the atoms' spin on one Cr, it has 4 O at 1.91 to 2.15 Å and 2 Mg at 2.23 Å. At a charge of 0, with four unpaired electrons and 88% of the atoms' spin on one Cr, it has 3 O at 1.88 to 2.29 Å and 2 Mg at 2.24 Å, and 2 Mg atoms have moved 0.7 Å away from it.", "The defect's own relaxation in DD-RSH-CAM gained 2.20 eV at +6, 1.12 eV at +5, 0.14 eV at +4, 0.06 eV at +3, 0.10 eV at +2, 0.03 eV at +1, 0.10 eV at 0, 0.08 eV at −1 and 2.54 eV at −2.", "At a charge of +3 the defect can capture an electron from the conduction-band bottom, which frees 4.57 eV. The atoms then move, by 3.1 amu^½ Å in mass-weighted distance, and give 2.01 eV to phonons, so the emission peaks at 2.56 eV. Of that relaxation, 0.54 eV is the correction for the cell's size, mostly for the ions' polarisation beyond it. The motion and its forces are only those within the cell. By the forces that set off that motion, the phonons' mean energy is 77 meV, and so the Huang–Rhys factor is 26. That makes the band 0.93 eV wide at half its height in the cold, and 0.98 eV at 300 K. The two states' parabolas cross 0.82 eV up, which is the classical barrier to capture without light. Any error in DD-RSH-CAM's gap passes into these energies. Stiff modes rule the phonons' mean energy, so the Huang–Rhys factor is a lower bound. This isn't the light of a transition within Cr's own d or f shells, which wasn't calculated. This hybrid's light, as it's calculated here, wasn't checked against measurement.", "At a charge of +4 and +2 at least one starting structure didn't settle, or moved atoms too far out for this cell, and is left out. Where Cr has a partly filled d or f shell, its levels are less sure, since its starting structures and spins come from semilocal functionals, and a hybrid too can misplace such a shell. That near the valence-band top, and at so high a charge, (+4/+3) may not lie in the gap at all, given the error of the correction for the cell's size.", "In the study in r²SCAN, the last hole at a charge of +4 is bound hardly more deeply, if at all, than one that traps itself in the perfect crystal, which gains 0.33 eV with its self-interaction avoided. So it may belong or pass to the host, and that charge may not be stable. In our tests on oxides of Zn, Cd or main-group metals, DD-RSH-CAM's gap was usually wider than the measured one, in nine of them by 0.7 eV on average. So this gap may be too wide, and levels may lie nearer one edge or both than is given.", "At a charge of +4, +3 and +2 it has in effect taken one Mg's site in the first supercell, so the atom without a site is the host's."]}, "run_times": ["HSE06 single point, with a search for lower states, in our DFT code, 2 runs (78 to 79 atoms): 170 to 2,105 s each on 8 vCPUs (AMD EPYC, Intel Xeon).", "HSE06 relaxation, with a search for lower states, in our DFT code, 12 runs (78 to 79 atoms): 87 to 3,174 s each on 8 vCPUs (AMD EPYC, Intel Xeon).", "HSE06 band edges of the host in our DFT code (2 atoms): 5 s on 16 vCPUs (AMD EPYC).", "DD-RSH-CAM single point, with a search for lower states, in our DFT code, 2 runs (78 to 79 atoms): 275 to 2,981 s each on 8 vCPUs (AMD EPYC, Intel Xeon).", "DD-RSH-CAM relaxation, with a search for lower states, in our DFT code, 13 runs (78 to 79 atoms): 150 to 14,368 s each on 8 vCPUs (AMD EPYC, Intel Xeon).", "DD-RSH-CAM band edges of the host in our DFT code (2 atoms): 6 s on 16 vCPUs (AMD EPYC).", "HSE06 single point of a reference in our DFT code (2 atoms): 29 s on 8 vCPUs (AMD EPYC).", "r²SCAN single point, with a search for lower states, in our DFT code, 5 runs (78 to 79 atoms): 38 to 248 s each on 8 vCPUs (AMD EPYC, Intel Xeon).", "r²SCAN single point of a reference in our DFT code (2 atoms): 8 s on 8 vCPUs (AMD EPYC)."]}